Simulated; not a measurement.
{"series": "one dangling bond's passivants (at H176, a dangling bond on N, backed by three Ga) in a stack of SiO₂ on the polar faces of Al₀.₂₅Ga₀.₇₅N, by the passivant", "what_changes": "the passivant", "about": "These values are gathered from the members' own records, and the series may have further members that aren't given here. A pair of members is compared in the methods that have both. The methods disagree on it if two put it in opposite orders, each by more than any stated margin, and it's otherwise too close to tell if one is within that margin. Signs are counted likewise. A percentage is null where the mean size is within the margin. Agreement between methods doesn't show that they're right.", "quantities": [{"quantity": "the binding energy against the free atoms or radicals, in eV, with the Fermi level at mid-gap in Al₀.₂₅Ga₀.₇₅N", "methods_and_checks": ["Plane-wave PAW DFT, with waves that fade out about a cutoff of 510 eV and end at 561, the one k-point (¼, ¼, ¼) and 0.01 eV of Gaussian smearing. The meta-GGA r²SCAN and the screened hybrid HSE06 each relaxed all the atoms, at a fixed lattice. The learned potential PET-MAD proposed the forms. Each defect is in its lowest held charge, and a group such as OH is whole unless a note says otherwise. A layer's band edges are calculated apart, in the same functional on a k-mesh, and lined up by the potential at its inner atoms. They are the bulk material's, and lack a thin layer's confinement, though a monolayer's are those of the lone sheet. A crystal's have r²SCAN's shift from spin–orbit coupling, which nothing else has, and a glass's lie in the tails of its bands. Against 10 measured activation energies of H₂'s reaction with dangling bonds and of the H's loss, with zero-point terms, HSE06 was 0.35 eV off on average (16% of their size). That missed our marks, but beat predicting no change between like cases. The others' mean misses were: HISS 0.36 eV (17%), r²SCAN 0.39 eV (18%). At the Si and Ge of a channel, its barriers counted from H₂ in the gas were on average 0.33 eV too low (21%), and its energies to free an H atom 0.48 eV too high (18%). Some of the measured barriers count from H₂ dissolved in the oxide, which could move that first error by 0.1 eV (6%) either way. Those are all in Si, SiGe, SiC or SiO₂, and no other material's, passivant's or step's energy was checked. r²SCAN's anharmonic X–H stretches were on average 2.6% from 12 measured ones, some of them on free surfaces. That failed our check, as it did no better between like cases than predicting no change. Against 10 measured levels of dangling bonds at Si and SiC under SiO₂, HSE06 was 0.58 eV off on average (28% of the gap). That failed our check, as it did no better between like cases than predicting no change. On Si its +1/0 levels were on average 0.31 eV too low (28%), and its 0/−1 levels 0.13 eV too high (12%). On SiC those of a C adatom over a second-layer C, which may not be the measured centre, were 2.01 eV too high (62%). On the hollow site, which was tried afterwards, its +1/0 level was 0.43 eV too low (13%), and its 0/−1 level 0.92 eV too high (28%). Against 46 measured levels of main-group defects in bulk crystals, placed in the middle of such stacks' channels, HSE06 gave a value for 43, and was 0.13 eV off on average (7% of the gap). That missed our marks, but beat predicting no change between like cases. Against 24 measured levels of transition metals placed likewise, HSE06 was 0.18 eV off on average (13% of the gap). That passed our check. Against 9 measured levels in insulators, which are less surely assigned, HSE06 gave a value for 7, and was 0.54 eV off on average (8% of the insulator's calculated gap), mostly too low. That missed our marks, but beat predicting no change between like cases. Against 36 measured valence offsets at insulators, HSE06 was 0.73 eV off on average (36% of their size), mostly too low. That missed our marks, but beat predicting no change between like cases. HSE06's isotropic hyperfine couplings were a median of 22% from 9 measured ones. That missed our marks, but beat predicting no change between like cases. For SiO₂ on the polar faces of Al₀.₂₅Ga₀.₇₅N, the HSE06 barrier for holes from Al₀.₂₅Ga₀.₇₅N into amorphous SiO₂, at its (0001) face, is 2.27 eV (70%) under one laboratory's measurement."], "members": [{"member": "F", "note": "At mid-gap HSE06 has the charge 0 when bare, and −1 with the passivant. The stack was built round an H atom at this site, so a larger passivant may have less room than one that was there as the insulator grew. In HSE06 the passivant isn't only a cap, as it also bonds to other atoms: in charge +1, Ga18. Such a charge's energies aren't those of one bond. In HSE06's charge −1 the passivant has left the defect's own atoms, and bonds to Ga18 and Si209. In HSE06's charge −2 the passivant has left the defect's own atoms, and bonds to Ga18 and Si209. Bare: In HSE06's charge +1 every held start rebonded, so that the defect left the site at which it was made, or spread into the glass. A level to a charge that stayed includes that rearrangement, which needn't be undone when the carrier returns. Bare: In charge +1 the atoms ended in different forms in HSE06 and r²SCAN, so part of their difference is one of structure. With the passivant: In HSE06's charge −1 and −2 every held start rebonded, so that the defect left the site at which it was made, or spread into the glass. A level to a charge that stayed includes that rearrangement, which needn't be undone when the carrier returns. With the passivant: In r²SCAN charge 0 lies 0.28 eV lower, by its relaxation alone, once the defect has moved to a site nearby, which isn't counted here.", "HSE06": 1.9, "HISS": 2.01, "r²SCAN": 2.4}, {"member": "H", "note": "Bare: In HSE06's charge +1 every held start rebonded, so that the defect left the site at which it was made, or spread into the glass. A level to a charge that stayed includes that rearrangement, which needn't be undone when the carrier returns. Bare: In charge +1 the atoms ended in different forms in HSE06 and r²SCAN, so part of their difference is one of structure. ", "HSE06": 4.64, "HISS": 4.68, "r²SCAN": 4.57}], "agreement": {"margin": 0.05, "all methods": {"on_each_member's_sign": {"agree": 2, "disagree": 0}, "on_each_pair's_order": {"agree": 1, "disagree": 0}}, "HISS against HSE06": {"on_each_member's_sign": {"agree": 2, "disagree": 0}, "on_each_pair's_order": {"agree": 1, "disagree": 0}, "mean_difference": 0.075, "mean_absolute_difference_as_percent_of_the_mean_size": 2.3, "mean_absolute_difference_in_changes_between_members_as_percent_of_their_mean_size": 2.6}, "r²SCAN against HSE06": {"on_each_member's_sign": {"agree": 2, "disagree": 0}, "on_each_pair's_order": {"agree": 1, "disagree": 0}, "mean_difference": 0.215, "mean_absolute_difference_as_percent_of_the_mean_size": 8.7, "mean_absolute_difference_in_changes_between_members_as_percent_of_their_mean_size": 20.8}}}, {"quantity": "the energy that passivation takes up, in eV, with atoms exchanged with their elements and the Fermi level at mid-gap in Al₀.₂₅Ga₀.₇₅N", "methods_and_checks": ["Plane-wave PAW DFT, with waves that fade out about a cutoff of 510 eV and end at 561, the one k-point (¼, ¼, ¼) and 0.01 eV of Gaussian smearing. The meta-GGA r²SCAN and the screened hybrid HSE06 each relaxed all the atoms, at a fixed lattice. The learned potential PET-MAD proposed the forms. Each defect is in its lowest held charge, and a group such as OH is whole unless a note says otherwise. A layer's band edges are calculated apart, in the same functional on a k-mesh, and lined up by the potential at its inner atoms. They are the bulk material's, and lack a thin layer's confinement, though a monolayer's are those of the lone sheet. A crystal's have r²SCAN's shift from spin–orbit coupling, which nothing else has, and a glass's lie in the tails of its bands. Against 10 measured activation energies of H₂'s reaction with dangling bonds and of the H's loss, with zero-point terms, HSE06 was 0.35 eV off on average (16% of their size). That missed our marks, but beat predicting no change between like cases. The others' mean misses were: HISS 0.36 eV (17%), r²SCAN 0.39 eV (18%). At the Si and Ge of a channel, its barriers counted from H₂ in the gas were on average 0.33 eV too low (21%), and its energies to free an H atom 0.48 eV too high (18%). Some of the measured barriers count from H₂ dissolved in the oxide, which could move that first error by 0.1 eV (6%) either way. Those are all in Si, SiGe, SiC or SiO₂, and no other material's, passivant's or step's energy was checked. r²SCAN's anharmonic X–H stretches were on average 2.6% from 12 measured ones, some of them on free surfaces. That failed our check, as it did no better between like cases than predicting no change. Against 10 measured levels of dangling bonds at Si and SiC under SiO₂, HSE06 was 0.58 eV off on average (28% of the gap). That failed our check, as it did no better between like cases than predicting no change. On Si its +1/0 levels were on average 0.31 eV too low (28%), and its 0/−1 levels 0.13 eV too high (12%). On SiC those of a C adatom over a second-layer C, which may not be the measured centre, were 2.01 eV too high (62%). On the hollow site, which was tried afterwards, its +1/0 level was 0.43 eV too low (13%), and its 0/−1 level 0.92 eV too high (28%). Against 46 measured levels of main-group defects in bulk crystals, placed in the middle of such stacks' channels, HSE06 gave a value for 43, and was 0.13 eV off on average (7% of the gap). That missed our marks, but beat predicting no change between like cases. Against 24 measured levels of transition metals placed likewise, HSE06 was 0.18 eV off on average (13% of the gap). That passed our check. Against 9 measured levels in insulators, which are less surely assigned, HSE06 gave a value for 7, and was 0.54 eV off on average (8% of the insulator's calculated gap), mostly too low. That missed our marks, but beat predicting no change between like cases. Against 36 measured valence offsets at insulators, HSE06 was 0.73 eV off on average (36% of their size), mostly too low. That missed our marks, but beat predicting no change between like cases. HSE06's isotropic hyperfine couplings were a median of 22% from 9 measured ones. That missed our marks, but beat predicting no change between like cases. For SiO₂ on the polar faces of Al₀.₂₅Ga₀.₇₅N, the HSE06 barrier for holes from Al₀.₂₅Ga₀.₇₅N into amorphous SiO₂, at its (0001) face, is 2.27 eV (70%) under one laboratory's measurement."], "members": [{"member": "F", "note": "At mid-gap HSE06 has the charge 0 when bare, and −1 with the passivant. The stack was built round an H atom at this site, so a larger passivant may have less room than one that was there as the insulator grew. In HSE06 the passivant isn't only a cap, as it also bonds to other atoms: in charge +1, Ga18. Such a charge's energies aren't those of one bond. In HSE06's charge −1 the passivant has left the defect's own atoms, and bonds to Ga18 and Si209. In HSE06's charge −2 the passivant has left the defect's own atoms, and bonds to Ga18 and Si209. Bare: In HSE06's charge +1 every held start rebonded, so that the defect left the site at which it was made, or spread into the glass. A level to a charge that stayed includes that rearrangement, which needn't be undone when the carrier returns. Bare: In charge +1 the atoms ended in different forms in HSE06 and r²SCAN, so part of their difference is one of structure. With the passivant: In HSE06's charge −1 and −2 every held start rebonded, so that the defect left the site at which it was made, or spread into the glass. A level to a charge that stayed includes that rearrangement, which needn't be undone when the carrier returns. With the passivant: In r²SCAN charge 0 lies 0.28 eV lower, by its relaxation alone, once the defect has moved to a site nearby, which isn't counted here.", "HSE06": -1.12, "HISS": -1.36, "r²SCAN": -1.54}, {"member": "H", "note": "Bare: In HSE06's charge +1 every held start rebonded, so that the defect left the site at which it was made, or spread into the glass. A level to a charge that stayed includes that rearrangement, which needn't be undone when the carrier returns. Bare: In charge +1 the atoms ended in different forms in HSE06 and r²SCAN, so part of their difference is one of structure. ", "HSE06": -2.38, "HISS": -2.41, "r²SCAN": -2.23}, {"member": "O in place of the N", "note": "Bare: In HSE06's charge +1 every held start rebonded, so that the defect left the site at which it was made, or spread into the glass. A level to a charge that stayed includes that rearrangement, which needn't be undone when the carrier returns. Bare: In charge +1 the atoms ended in different forms in HSE06 and r²SCAN, so part of their difference is one of structure.", "HSE06": -4.38, "HISS": -4.44, "r²SCAN": -4.3}, {"member": "S in place of the N", "note": "Bare: In HSE06's charge +1 every held start rebonded, so that the defect left the site at which it was made, or spread into the glass. A level to a charge that stayed includes that rearrangement, which needn't be undone when the carrier returns. Bare: In charge +1 the atoms ended in different forms in HSE06 and r²SCAN, so part of their difference is one of structure. With the passivant: In HSE06's charge +2 every held start rebonded, so that the defect left the site at which it was made, or spread into the glass. A level to a charge that stayed includes that rearrangement, which needn't be undone when the carrier returns. ", "HSE06": -0.95, "HISS": -0.94, "r²SCAN": -0.76}, {"member": "Se in place of the N", "note": "Bare: In HSE06's charge +1 every held start rebonded, so that the defect left the site at which it was made, or spread into the glass. A level to a charge that stayed includes that rearrangement, which needn't be undone when the carrier returns. Bare: In charge +1 the atoms ended in different forms in HSE06 and r²SCAN, so part of their difference is one of structure. With the passivant: In HSE06's charge +2 and +1 every held start rebonded, so that the defect left the site at which it was made, or spread into the glass. A level to a charge that stayed includes that rearrangement, which needn't be undone when the carrier returns.", "HSE06": 0.08, "HISS": 0.13, "r²SCAN": 0.3}], "agreement": {"margin": 0.05, "all methods": {"on_each_member's_sign": {"agree": 5, "disagree": 0}, "on_each_pair's_order": {"agree": 10, "disagree": 0}}, "HISS against HSE06": {"on_each_member's_sign": {"agree": 5, "disagree": 0}, "on_each_pair's_order": {"agree": 10, "disagree": 0}, "mean_difference": -0.054, "mean_absolute_difference_as_percent_of_the_mean_size": 4.4, "mean_absolute_difference_in_changes_between_members_as_percent_of_their_mean_size": 6.3}, "r²SCAN against HSE06": {"on_each_member's_sign": {"agree": 5, "disagree": 0}, "on_each_pair's_order": {"agree": 10, "disagree": 0}, "mean_difference": 0.044, "mean_absolute_difference_as_percent_of_the_mean_size": 11.9, "mean_absolute_difference_in_changes_between_members_as_percent_of_their_mean_size": 13.4}}}, {"quantity": "the level +1/0 with the passivant, in eV over the valence edge of Al₀.₂₅Ga₀.₇₅N", "methods_and_checks": ["Plane-wave PAW DFT, with waves that fade out about a cutoff of 510 eV and end at 561, the one k-point (¼, ¼, ¼) and 0.01 eV of Gaussian smearing. The meta-GGA r²SCAN and the screened hybrid HSE06 each relaxed all the atoms, at a fixed lattice. The learned potential PET-MAD proposed the forms. Each defect is in its lowest held charge, and a group such as OH is whole unless a note says otherwise. A layer's band edges are calculated apart, in the same functional on a k-mesh, and lined up by the potential at its inner atoms. They are the bulk material's, and lack a thin layer's confinement, though a monolayer's are those of the lone sheet. A crystal's have r²SCAN's shift from spin–orbit coupling, which nothing else has, and a glass's lie in the tails of its bands. Against 10 measured activation energies of H₂'s reaction with dangling bonds and of the H's loss, with zero-point terms, HSE06 was 0.35 eV off on average (16% of their size). That missed our marks, but beat predicting no change between like cases. The others' mean misses were: HISS 0.36 eV (17%), r²SCAN 0.39 eV (18%). At the Si and Ge of a channel, its barriers counted from H₂ in the gas were on average 0.33 eV too low (21%), and its energies to free an H atom 0.48 eV too high (18%). Some of the measured barriers count from H₂ dissolved in the oxide, which could move that first error by 0.1 eV (6%) either way. Those are all in Si, SiGe, SiC or SiO₂, and no other material's, passivant's or step's energy was checked. r²SCAN's anharmonic X–H stretches were on average 2.6% from 12 measured ones, some of them on free surfaces. That failed our check, as it did no better between like cases than predicting no change. Against 10 measured levels of dangling bonds at Si and SiC under SiO₂, HSE06 was 0.58 eV off on average (28% of the gap). That failed our check, as it did no better between like cases than predicting no change. On Si its +1/0 levels were on average 0.31 eV too low (28%), and its 0/−1 levels 0.13 eV too high (12%). On SiC those of a C adatom over a second-layer C, which may not be the measured centre, were 2.01 eV too high (62%). On the hollow site, which was tried afterwards, its +1/0 level was 0.43 eV too low (13%), and its 0/−1 level 0.92 eV too high (28%). Against 46 measured levels of main-group defects in bulk crystals, placed in the middle of such stacks' channels, HSE06 gave a value for 43, and was 0.13 eV off on average (7% of the gap). That missed our marks, but beat predicting no change between like cases. Against 24 measured levels of transition metals placed likewise, HSE06 was 0.18 eV off on average (13% of the gap). That passed our check. Against 9 measured levels in insulators, which are less surely assigned, HSE06 gave a value for 7, and was 0.54 eV off on average (8% of the insulator's calculated gap), mostly too low. That missed our marks, but beat predicting no change between like cases. Against 36 measured valence offsets at insulators, HSE06 was 0.73 eV off on average (36% of their size), mostly too low. That missed our marks, but beat predicting no change between like cases. HSE06's isotropic hyperfine couplings were a median of 22% from 9 measured ones. That missed our marks, but beat predicting no change between like cases. For SiO₂ on the polar faces of Al₀.₂₅Ga₀.₇₅N, the HSE06 barrier for holes from Al₀.₂₅Ga₀.₇₅N into amorphous SiO₂, at its (0001) face, is 2.27 eV (70%) under one laboratory's measurement."], "members": [{"member": "F", "note": "The stack was built round an H atom at this site, so a larger passivant may have less room than one that was there as the insulator grew. In HSE06 the passivant isn't only a cap, as it also bonds to other atoms: in charge +1, Ga18. Such a charge's energies aren't those of one bond. In HSE06's charge −1 the passivant has left the defect's own atoms, and bonds to Ga18 and Si209. In HSE06's charge −2 the passivant has left the defect's own atoms, and bonds to Ga18 and Si209. Bare: In HSE06's charge +1 every held start rebonded, so that the defect left the site at which it was made, or spread into the glass. A level to a charge that stayed includes that rearrangement, which needn't be undone when the carrier returns. Bare: In charge +1 the atoms ended in different forms in HSE06 and r²SCAN, so part of their difference is one of structure. With the passivant: In HSE06's charge −1 and −2 every held start rebonded, so that the defect left the site at which it was made, or spread into the glass. A level to a charge that stayed includes that rearrangement, which needn't be undone when the carrier returns. With the passivant: In r²SCAN charge 0 lies 0.28 eV lower, by its relaxation alone, once the defect has moved to a site nearby, which isn't counted here.", "HSE06": -0.32, "HISS": 0.1, "TASK": -0.88, "r²SCAN": -0.81}, {"member": "Se in place of the N", "note": "In HSE06 these two charges are never the lowest together. Bare: In HSE06's charge +1 every held start rebonded, so that the defect left the site at which it was made, or spread into the glass. A level to a charge that stayed includes that rearrangement, which needn't be undone when the carrier returns. Bare: In charge +1 the atoms ended in different forms in HSE06 and r²SCAN, so part of their difference is one of structure. With the passivant: In HSE06's charge +2 and +1 every held start rebonded, so that the defect left the site at which it was made, or spread into the glass. A level to a charge that stayed includes that rearrangement, which needn't be undone when the carrier returns.", "HSE06": 1.14, "HISS": 1.4, "TASK": 0.36, "r²SCAN": 0.63}], "agreement": {"margin": 0.05, "HISS against HSE06": {"on_each_member's_sign": {"agree": 1, "disagree": 1}, "on_each_pair's_order": {"agree": 1, "disagree": 0}, "mean_difference": 0.34, "mean_absolute_difference_as_percent_of_the_mean_size": 46.6, "mean_absolute_difference_in_changes_between_members_as_percent_of_their_mean_size": 11.0}, "TASK against HSE06": {"on_each_member's_sign": {"agree": 2, "disagree": 0}, "on_each_pair's_order": {"agree": 1, "disagree": 0}, "mean_difference": -0.67, "mean_absolute_difference_as_percent_of_the_mean_size": 91.8, "mean_absolute_difference_in_changes_between_members_as_percent_of_their_mean_size": 15.1}, "r²SCAN against HSE06": {"on_each_member's_sign": {"agree": 2, "disagree": 0}, "on_each_pair's_order": {"agree": 1, "disagree": 0}, "mean_difference": -0.5, "mean_absolute_difference_as_percent_of_the_mean_size": 68.5, "mean_absolute_difference_in_changes_between_members_as_percent_of_their_mean_size": 1.4}}}, {"quantity": "the level +2/0 with the passivant, in eV over the valence edge of Al₀.₂₅Ga₀.₇₅N", "methods_and_checks": ["Plane-wave PAW DFT, with waves that fade out about a cutoff of 510 eV and end at 561, the one k-point (¼, ¼, ¼) and 0.01 eV of Gaussian smearing. The meta-GGA r²SCAN and the screened hybrid HSE06 each relaxed all the atoms, at a fixed lattice. The learned potential PET-MAD proposed the forms. Each defect is in its lowest held charge, and a group such as OH is whole unless a note says otherwise. A layer's band edges are calculated apart, in the same functional on a k-mesh, and lined up by the potential at its inner atoms. They are the bulk material's, and lack a thin layer's confinement, though a monolayer's are those of the lone sheet. A crystal's have r²SCAN's shift from spin–orbit coupling, which nothing else has, and a glass's lie in the tails of its bands. Against 10 measured activation energies of H₂'s reaction with dangling bonds and of the H's loss, with zero-point terms, HSE06 was 0.35 eV off on average (16% of their size). That missed our marks, but beat predicting no change between like cases. The others' mean misses were: HISS 0.36 eV (17%), r²SCAN 0.39 eV (18%). At the Si and Ge of a channel, its barriers counted from H₂ in the gas were on average 0.33 eV too low (21%), and its energies to free an H atom 0.48 eV too high (18%). Some of the measured barriers count from H₂ dissolved in the oxide, which could move that first error by 0.1 eV (6%) either way. Those are all in Si, SiGe, SiC or SiO₂, and no other material's, passivant's or step's energy was checked. r²SCAN's anharmonic X–H stretches were on average 2.6% from 12 measured ones, some of them on free surfaces. That failed our check, as it did no better between like cases than predicting no change. Against 10 measured levels of dangling bonds at Si and SiC under SiO₂, HSE06 was 0.58 eV off on average (28% of the gap). That failed our check, as it did no better between like cases than predicting no change. On Si its +1/0 levels were on average 0.31 eV too low (28%), and its 0/−1 levels 0.13 eV too high (12%). On SiC those of a C adatom over a second-layer C, which may not be the measured centre, were 2.01 eV too high (62%). On the hollow site, which was tried afterwards, its +1/0 level was 0.43 eV too low (13%), and its 0/−1 level 0.92 eV too high (28%). Against 46 measured levels of main-group defects in bulk crystals, placed in the middle of such stacks' channels, HSE06 gave a value for 43, and was 0.13 eV off on average (7% of the gap). That missed our marks, but beat predicting no change between like cases. Against 24 measured levels of transition metals placed likewise, HSE06 was 0.18 eV off on average (13% of the gap). That passed our check. Against 9 measured levels in insulators, which are less surely assigned, HSE06 gave a value for 7, and was 0.54 eV off on average (8% of the insulator's calculated gap), mostly too low. That missed our marks, but beat predicting no change between like cases. Against 36 measured valence offsets at insulators, HSE06 was 0.73 eV off on average (36% of their size), mostly too low. That missed our marks, but beat predicting no change between like cases. HSE06's isotropic hyperfine couplings were a median of 22% from 9 measured ones. That missed our marks, but beat predicting no change between like cases. For SiO₂ on the polar faces of Al₀.₂₅Ga₀.₇₅N, the HSE06 barrier for holes from Al₀.₂₅Ga₀.₇₅N into amorphous SiO₂, at its (0001) face, is 2.27 eV (70%) under one laboratory's measurement."], "members": [{"member": "S in place of the N", "note": "Bare: In HSE06's charge +1 every held start rebonded, so that the defect left the site at which it was made, or spread into the glass. A level to a charge that stayed includes that rearrangement, which needn't be undone when the carrier returns. Bare: In charge +1 the atoms ended in different forms in HSE06 and r²SCAN, so part of their difference is one of structure. With the passivant: In HSE06's charge +2 every held start rebonded, so that the defect left the site at which it was made, or spread into the glass. A level to a charge that stayed includes that rearrangement, which needn't be undone when the carrier returns. ", "HSE06": 1.22, "HISS": 1.55, "TASK": 0.54, "r²SCAN": 0.6}, {"member": "Se in place of the N", "note": "Bare: In HSE06's charge +1 every held start rebonded, so that the defect left the site at which it was made, or spread into the glass. A level to a charge that stayed includes that rearrangement, which needn't be undone when the carrier returns. Bare: In charge +1 the atoms ended in different forms in HSE06 and r²SCAN, so part of their difference is one of structure. With the passivant: In HSE06's charge +2 and +1 every held start rebonded, so that the defect left the site at which it was made, or spread into the glass. A level to a charge that stayed includes that rearrangement, which needn't be undone when the carrier returns.", "HSE06": 1.32, "HISS": 1.65, "TASK": 0.65, "r²SCAN": 0.73}], "agreement": {"margin": 0.05, "HISS against HSE06": {"on_each_member's_sign": {"agree": 2, "disagree": 0}, "on_each_pair's_order": {"agree": 1, "disagree": 0}, "mean_difference": 0.33, "mean_absolute_difference_as_percent_of_the_mean_size": 26.0, "mean_absolute_difference_in_changes_between_members_as_percent_of_their_mean_size": 0.0}, "TASK against HSE06": {"on_each_member's_sign": {"agree": 2, "disagree": 0}, "on_each_pair's_order": {"agree": 1, "disagree": 0}, "mean_difference": -0.675, "mean_absolute_difference_as_percent_of_the_mean_size": 53.1, "mean_absolute_difference_in_changes_between_members_as_percent_of_their_mean_size": 10.0}, "r²SCAN against HSE06": {"on_each_member's_sign": {"agree": 2, "disagree": 0}, "on_each_pair's_order": {"agree": 1, "disagree": 0}, "mean_difference": -0.605, "mean_absolute_difference_as_percent_of_the_mean_size": 47.6, "mean_absolute_difference_in_changes_between_members_as_percent_of_their_mean_size": 30.0}}}]}